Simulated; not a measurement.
{"formula": "In7GeIrO8", "space_group": "F-43m", "property": "core-level shift in X-ray photoemission", "of": {"line": "Ge 3d", "reference": "germanium, in space group 227"}, "method": {"name": "r²SCAN without spin–orbit coupling, with a core electron taken out of one atom in a supercell of 68 atoms, and the valence electrons relaxed (ΔSCF). Our own script subtracts the reference crystal's result", "program": "VASP 6.6.1, with our DFT code and pydefect 0.10.1 for a charged supercell's images", "known_error": "In our tests on 16 lines of oxides with a gap, 11 shifts were 0.4 to 1.5 eV above the measured ones, by 1.1 on average, and the others, which were Ti's and those of the narrow-gap Bi₂O₂Se, were up to 0.8 below them."}, "notes": ["The hole leaves the supercell charged. The screening part includes a correction of +0.29 eV for its periodic images, with the electrons' permittivity of 6.9 that our DFT code gives in r²SCAN.", "Where Ge is bonded to oxygen or fluorine, as here, its line is less sure than usual. In our tests on oxides, a second code's shifts differed from VASP's by 0.3 to 0.5 eV.", "Counted from the valence band's top, as the known error's measurements of such crystals are too, a shift tells as much of that top as of the atom's charge. Counted from the Fermi level, as most spectra are, the line would lie higher by up to that top's real distance from the conduction band. The top is r²SCAN's, whose error differs between kinds of state, so a small shift between two crystals with unlike tops may be the functional's.", "The reference is counted from its valence band's top, so the shift is higher than it would be from its Fermi level, by up to its gap. The reference's hole is corrected for its periodic images, and that is subtracted with it.", "A positive shift is a higher binding energy than the reference's. The initial-state part is from the level's depth in the ground state, and the screening part is positive where the hole is screened less well than in the reference. Satellites, vibrations and surfaces are left out.", "The level's depth is from the crystal's own cell, and the screening part from two runs of the supercell with the same settings, with the hole and without. There the hole's atom is a species of its own, and the others may have softer PAW files.", "The reference was calculated at its measured structure.", "The remaining notes are on the crystal's structure and ground state.", "The gap of an oxide of Zn, Cd, In or tetravalent Sn in r²SCAN is often half the real one."], "structure": {"cell": {"a": 10.162}, "sites": [["In", "4a", 0, 0, 0], ["In", "24g", 0.5007, 0.25, 0.25], ["Ge", "4b", 0.5, 0.5, 0.5], ["Ir", "4c", 0.25, 0.25, 0.25], ["O", "16e", 0.6011, 0.6011, 0.6011], ["O", "16e", 0.8796, 0.8796, 0.8796]], "relaxed_in": "r²SCAN", "starting_structure": "a calculated one from the Materials Project"}, "values": {"binding_energy_from_the_valence_band_top_eV": 29.72, "binding_energy_shift_eV": 0.36, "initial_state_part_eV": -0.36, "screening_part_eV": 0.73, "counted_from": "the valence band's top", "reference_counted_from": "the valence band's top"}, "ground_state": {"method": "r²SCAN", "program": "our DFT code", "energy_above_hull_meV_per_atom": 0, "magnetic_order": "none"}, "run_times": {"this_property": ["Our DFT code, r²SCAN DFPT permittivity and Born charges with their ground state (17 atoms, 5×5×5 k-mesh, 5×5×5 k-mesh for the density and further k-points of its own for the field's response): 56 s on 16 vCPUs (AMD EPYC).", "Our DFT code, r²SCAN DFPT permittivity and Born charges with their ground state (2 atoms, 9×9×9 k-mesh, 9×9×9 k-mesh for the density and further k-points of its own for the field's response): 6 s on 4 vCPUs (AMD EPYC).", "pydefect, image-charge correction, 2 runs: 2 to 3 s each on 4 vCPUs.", "Its runs, timed or not, include those on its reference."]}}